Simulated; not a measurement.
{"material": "amorphous Al₀.₇Ca₀.₃O₁.₃₅ on SiGe₃", "family": "amorphous insulators on silicon, germanium and other cubic channels", "design": {"channel": "SiGe3", "host": "Al", "guest": "Ca", "share": 0.3, "nitrogen": 0}, "what": "band alignment of amorphous Al₀.₇Ca₀.₃O₁.₃₅ and SiGe₃(001), as the mean of 10 stacks", "method": "A stack is periodic, with two abrupt interfaces on SiGe₃(001), and has no native oxide, interlayer or hydrogen. No fixed charge is added. The insulator has just enough extra anions to take the electrons of the faces' cut bonds. The channel is an unstrained, ordered cell of eight atoms, and not a random alloy. The insulator was melted and quenched between the faces by the learned potential PET-MAD, with every mass set to 25 u, under restraints that keep the channel whole, its back bonds free of anions, the anions apart and the film unpolarised. Then r²SCAN relaxed it for up to about eight steps at one k-point, with the channel's inner planes held, and lined up the two sides by the potentials at their atoms. The insulator's edges are medians over 6 cells of the glass alone, which PET-MAD quenched and r²SCAN relaxed. They are from PBE0 with 1/ε∞ of exact exchange, in one snapshot of PET-MAD's zero-point and 300 K vibrations. The channel's edges are HSE06's at r²SCAN's lattice, with the valence edge raised as spin–orbit coupling raises r²SCAN's. The code is our DFT code, but for the channel's lattice and spin–orbit shift and the glass's ε∞, which are VASP's. VASP is version 6.6.1, in our patched build r9 for the channel, and our patched build r10 for the permittivity. Stacks and cells of the glass are tested by their structures, with limits of our own, and those that fail are left out of the means. A stack fails if no chain of bonds leads through its insulator, if it holds a molecule of N₂, or if it partly crystallised. A cell of the glass fails for either of the last two reasons, and also counts as partly crystallised if neighbouring cations' bond-order vectors q₆ overlap by over 0.5 on average. One with a bond between two anions is also run in r²SCAN on 2×2×2 k-points, and fails unless it has a gap of at least 0.5 eV there. Any that fail several tests are counted under only one. The method's own check against measurements was made without these tests. PET-MAD gives forces in two ways, as the gradient of its energy and by a quicker direct prediction, which needn't agree with it. The glass alone was quenched with the gradient. The stacks, and the glasses in the method's own check against measurements, were quenched with the direct forces. On average, the middles of the stacks' films are 89% as dense as the glass. In 2 of the 10 stacks that count, the potential bends inside the channel as if that had lost electrons to the film. The optical permittivity is from r²SCAN in VASP.", "check_against_measurements": {"summary": "This method failed its check, against internal photoemission from one group on 12 channels and photoemission from seven groups on silicon. Between channels, a change in the insulator's conduction edge over the channel's valence edge was 0.68 eV off (root mean square), where 0.5 was allowed and predicting no change gives 0.70. A change of insulator was 0.69 eV off for electrons, against 0.64, and 0.87 for holes, against 0.92. Without silica, both were about twice as far off as predicting no change. Against internal photoemission, the conduction edges of insulators other than silica lay 0.5 eV too low on silicon, on average, and 0.5 eV too high on germanium. Barriers for holes were 0.7 eV too high on average, and Al₂O₃'s and HfO₂'s on silicon 0.9 to 2.3 eV too high. Nine of the alloy channels weren't compared, SiGe among them. The channel's gap, which the barrier for electrons subtracts, is unchecked, as are the density, the permittivity and the bonds.", "properties": {}}, "caveats": ["The potential feels no long-range field, and it sets where the ions near the interface end up, and so the interface's dipole. Melting eight pairs again in r²SCAN moved their mean barriers by up to 0.7 eV, and the standard errors leave that out.", "A stack has a gap if r²SCAN gives it over 0.3 eV at its one k-point. The others are averaged in, and the mean is unsound if they are the majority.", "By our own rule, a cell is partly crystallised if its cations' strongest Bragg peak is over half a perfect crystal's. Glassy ones have 0.15 to 0.4 of it, and some lie between.", "The hybrid's gaps of these glasses can miss those of real films by about 2 eV either way. Silica's is 9.9 eV against a measured 8.9 (Afanas'ev and Stesmans, 2000)."], "percent_of_stacks_with_a_gap": 80.0, "channel_gap_ev": 0.817, "values": {"electron_barrier_ev": null, "hole_barrier_ev": null, "insulator_gap_ev": 6.775, "density_g_cm3": 2.845, "optical_permittivity": 2.716}, "standard_errors_of_sampling": {"electron_barrier_ev": null, "hole_barrier_ev": null, "insulator_gap_ev": 0.076, "density_g_cm3": 0.03, "optical_permittivity": 0.021}, "standard_deviation_between_stacks_ev": null, "with_the_glass_edges_from": {"r2scan": {"electron_barrier_ev": null, "hole_barrier_ev": null}, "hse06": {"electron_barrier_ev": null, "hole_barrier_ev": null}, "dielectric_dependent_pbe0_at_rest": {"electron_barrier_ev": null, "hole_barrier_ev": null}}, "tests_of_the_structures": {"stacks": {"calculated": 10, "passed": 10}, "cells_of_the_glass": {"calculated": 6, "passed": 6}}, "definitions": "The barrier for holes is the channel's valence edge less the insulator's, and that for electrons is the insulator's conduction edge less the channel's. By our own rule, the glass's valence edge passes over one filled level for every 20 anions, which in oxides usually puts it 0.2 to 0.7 eV under the highest, and with nitrogen can put it further. Its conduction edge passes over up to as many empty levels that are spread over fewer than ten atoms.", "notes_on_the_results": {"why_null": "Values of electron_barrier_ev, hole_barrier_ev and standard_deviation_between_stacks_ev that aren't known to be sound are left out."}, "run_times": ["r²SCAN and HSE06 on the channel's crystal in our DFT code (8 atoms): 227 s on 16 vCPUs (AMD EPYC).", "melt and quench of the insulator on the channel with PET-MAD, 10 runs (245 atoms): 531 to 1,505 s each on 16 vCPUs (AMD EPYC, Intel Xeon).", "r²SCAN relaxation of the stack in our DFT code, 10 runs (245 atoms): 160 to 1,078 s each on 16 vCPUs (AMD EPYC, Intel Xeon).", "melt, quench and vibrations of the glass with PET-MAD, on its energy's gradient, 6 runs (120 atoms): 6,533 to 6,883 s each on 4 vCPUs (AMD EPYC).", "r²SCAN relaxation of the glass in our DFT code, 6 runs (120 atoms): 130 to 275 s each on 16 vCPUs (AMD EPYC, Intel Xeon).", "levels of the glass in our DFT code, once with HSE06 and twice with dielectric-dependent PBE0, 6 runs (120 atoms): 269 to 427 s each on 16 vCPUs (AMD EPYC, Intel Xeon)."]}